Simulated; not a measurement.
{"formula": "Ag4TiSe4", "space_group": "I-42m", "property": "Seebeck coefficient against doping and temperature", "of": {"carriers": "electrons"}, "method": {"name": "Boltzmann equation at a constant relaxation time, on HSE06's bands with spin–orbit coupling", "program": "The DFT code and BoltzTraP2 26.3.1", "known_error": "In our only tests with gaps over 1 eV in r²SCAN, on three oxides and TiCoSb, whose gaps reach 2.2 eV, it fell short of all 14 measured coefficients, typically by a third. Our tests had bands that were fitted to HSE06's levels at fewer k-points."}, "notes": ["Each mass is that of one parabolic band with as many electrons and the same conductivity or Seebeck coefficient.", "The values without an axis are for grains of all orientations side by side.", "While one sign of carrier conducts, the coefficient depends on how the relaxation time changes with energy, and not on its length. The second set of values has scattering in proportion to the density of states, which in doped crystals missed measurements by more, nearly always falling short, and sometimes had the wrong sign.", "The highest power factor is sought among the dopings of 10¹⁷ to 10²¹ per cm³ that give the coefficient the carriers' own sign, and leave the Fermi level within 0.5 eV of the gap.", "Doping only moves the Fermi level in the static crystal's bands, which is crude at 10²¹ per cm³. Phonon drag and polarons are left out, and whether the crystal can be so doped or so heated isn't calculated.", "The remaining notes are on the crystal's structure and ground state.", "r²SCAN+rVV10 puts Cu's and Ag's filled d levels too high, so such a compound's gap is typically 0.6 to 1.1 eV too narrow, and can close."], "values": {"net_doping_per_cm3": [1e+18, 1e+19, 1e+20, 1e+21], "seebeck_coefficient_microvolt_per_K": {"300 K": [-607, -410, -219, -56], "600 K": [-686, -488, -291, -108], "900 K": [-736, -538, -341, -154]}, "seebeck_coefficient_with_scattering_by_density_of_states_microvolt_per_K": {"300 K": [-553, -356, -172, -27], "600 K": [-639, -441, -245, -60], "900 K": [-686, -487, -290, -98]}, "seebeck_coefficient_by_axis_microvolt_per_K": {"a": {"300 K": [-607, -409, -218, -50], "600 K": [-680, -482, -285, -99], "900 K": [-728, -529, -332, -143]}, "c": {"300 K": [-607, -411, -230, -101], "600 K": [-735, -537, -343, -167], "900 K": [-797, -599, -402, -214]}}, "conductivity_over_relaxation_time_1e18_per_ohm_m_s": {"300 K": [0.017, 0.17, 1.6, 13], "600 K": [0.013, 0.13, 1.3, 10], "900 K": [0.01, 0.099, 0.97, 8.0]}, "conductivity_over_relaxation_time_by_axis_1e18_per_ohm_m_s": {"a": {"300 K": [0.024, 0.23, 2.3, 17], "600 K": [0.018, 0.18, 1.8, 13], "900 K": [0.013, 0.13, 1.3, 10]}, "c": {"300 K": [0.004, 0.04, 0.37, 4.2], "600 K": [0.0039, 0.039, 0.39, 4.0], "900 K": [0.0038, 0.038, 0.38, 3.7]}}, "undoped_seebeck_coefficient_microvolt_per_K": {"900 K": 378}, "undoped_seebeck_coefficient_with_scattering_by_density_of_states_microvolt_per_K": {"900 K": 462}, "undoped_seebeck_coefficient_by_axis_microvolt_per_K": {"a": {"900 K": 413}, "c": {"900 K": 3}}, "undoped_conductivity_over_relaxation_time_1e18_per_ohm_m_s": {"900 K": 7e-05}, "undoped_conductivity_over_relaxation_time_by_axis_1e18_per_ohm_m_s": {"a": {"900 K": 9.6e-05}, "c": {"900 K": 1.8e-05}}, "undoped_carriers_of_each_sign_per_cm3": {"900 K": 2400000000000000.0}, "fermi_level_above_the_conduction_band_bottom_eV": {"300 K": [-0.12, -0.06, 0.01, 0.13], "600 K": [-0.3, -0.18, -0.05, 0.1], "900 K": [-0.51, -0.33, -0.14, 0.06]}, "conductivity_mass_in_electron_masses": {"300 K": [1.7, 1.7, 1.7, 2.2], "600 K": [2.1, 2.1, 2.2, 2.7], "900 K": [2.8, 2.8, 2.9, 3.5]}, "seebeck_mass_in_electron_masses": {"300 K": [2.4, 2.4, 2.4, 1.9], "600 K": [2.2, 2.2, 2.2, 2.0], "900 K": [2.2, 2.2, 2.2, 2.1]}, "highest_power_factor_over_relaxation_time_1e10_W_per_m_K2_s": {"300 K": 8.7, "600 K": 15, "900 K": 20}, "doping_at_that_power_factor_per_cm3": {"300 K": 2e+20, "600 K": 4e+20, "900 K": 7e+20}, "seebeck_coefficient_at_that_power_factor_microvolt_per_K": {"300 K": -157, "600 K": -177, "900 K": -183}, "gap_of_these_bands_eV": 1.92}, "structure": {"cell": {"a": 6.206, "c": 11.346}, "sites": [["Ag", "4c", 0, 0.5, 0], ["Ag", "4e", 0, 0, 0.2792], ["Ti", "2a", 0, 0, 0], ["Se", "8i", 0.226, 0.226, 0.1256]], "relaxed_in": "r²SCAN+rVV10", "starting_structure": "a calculated one, made by putting other elements into a structure from the Materials Project or the Crystallography Open Database and relaxing it with the learned potential PET-OMat"}, "ground_state": {"method": "r²SCAN+rVV10", "program": "dft", "energy_above_hull_meV_per_atom": 61, "magnetic_order": "none"}, "notes_on_the_results": {"notes": ["HSE06's levels were calculated at every k-point. A rough fit to them, from r²SCAN's bands, served only to choose the first of those k-points.", "The bands have a gap of 1.92 eV, against a gap of 1.28 eV in r²SCAN with spin–orbit coupling.", "Within 0.3 eV of their bottom, the conduction bands have minima at Γ (one valley) and at a point near k = (0.25, 0.03, 1) (4 valleys, 0.27 eV higher). Here k is in the reciprocal axes of the conventional cell. Valleys with a barrier of under 15 meV between them count as one. Where two bands cross, the interpolation can make the crossing look like a valley.", "The sums count the calculated bands' states within 1.2 eV of the band edges, with BoltzTraP2's limit on the Fermi function's argument (fd._FD_XMAX) set to 60. For the second set, our script finds the mean squared velocity at each energy in bins of 0.005 meV, on up to eight randomly shifted k-meshes.", "BoltzTraP2 interpolated the bands from 135 k-points that symmetry leaves distinct, and misses further points near the edges by about 1 meV. As a check, the sums were repeated with those further points in the interpolation, with other random shifts. That changes the given tables of Seebeck coefficients and conductivities by 7% or less, with a coefficient's size taken as at least 86 μV/K and at most 500.", "The undoped values hang on the gap, and the coefficient above all on the assumption that electrons and holes have the same relaxation time. At 900 K they hold only for a perfect crystal, since a real one's defects can outnumber so few carriers. At 300 and 600 K so few carriers cross the gap that they aren't given."]}, "run_times": {"this_property": ["r²SCAN single point, 2 runs (9 atoms): 9 s (75 k-points) and 13 s (200 k-points) on 4 vCPUs (AMD EPYC).", "r²SCAN single point with band energies, 2 runs (9 atoms, 75 k-points): 20 s (bands at 50 k-points) and 21 s (bands at 40 k-points) on 4 vCPUs (AMD EPYC).", "r²SCAN+SOC single point with band energies, 5 runs (9 atoms, 75 k-points): from 20 s (bands at 23 k-points) to 58 s (bands at 52 k-points) on 16 vCPUs, summing to 2.5 min.", "r²SCAN+SOC single point with band energies, 2 runs (9 atoms, 75 k-points, bands at 5 k-points): 52 to 58 s each on 4 vCPUs (Intel Xeon).", "Gaussian-process model of a hybrid's correction to the bands, 4 runs: 1 to 3 s each on 4 vCPUs (AMD EPYC), summing to 9 s.", "HSE06+SOC single point with band energies, 3 runs (9 atoms, 16 k-points, light settings): from 3.7 min (bands at 12 k-points) to 4.2 min (bands at 18 k-points) on 16 vCPUs (Intel Xeon), summing to 12 min.", "HSE06+SOC single point with band energies, 4 runs (9 atoms, 16 k-points, light settings): from 2.7 min (bands at 6 k-points) to 35 min (bands at 83 k-points) on 16 vCPUs (Intel Xeon), summing to 59 min.", "BoltzTraP2, band interpolation and Boltzmann transport, 2 runs (9 atoms, 18 bands): 28 s (175 irreducible k-points) and 30 s (135 irreducible k-points) on 4 vCPUs (AMD EPYC).", "BoltzTraP2, band interpolation and search for valleys (9 atoms, 18 bands, 135 irreducible k-points): 3 s on 4 vCPUs (AMD EPYC).", "Together these used 20 vCPU-hours."]}}